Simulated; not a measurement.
{"material": "amorphous Ta₀.₇Dy₀.₃O₂.₂ on GaN", "family": "amorphous insulators on GaN and silicon carbide", "design": {"channel": "GaN", "host": "Ta", "guest": "Dy", "share": 0.3, "nitrogen": 0}, "what": "one periodic stack of amorphous Ta₀.₇Dy₀.₃O₂.₂ and GaN(0001), with two interfaces", "formula": "Dy9Ga120Ta21H18N120O75", "method": "Quenched from the melt with the learned potential PET-MAD, and partly relaxed in r²SCAN (our DFT code) with the channel's inner planes held. The barriers use this stack's line-up, HSE06 edges for the channel, and dielectric-dependent PBE0 edges for the vibrating glass. The channel is two mirrored halves, whose backs are capped with hydrogen and face each other across a gap.", "check_against_measurements": {"summary": "Barriers for holes were compared with 18 photoemission values from three groups, mostly of simple oxides on GaN. A change of insulator within one group's values was 0.63 eV off, against 1.03 eV for predicting no change, but among the metal oxides alone it was hardly better than predicting no change. Barriers for electrons failed the same check (1.6 eV off, no better than no change), and oxynitrides, the interface's own dipole and the other properties are unchecked.", "properties": {"barrier for holes": {"bar": "missed, with an error in a change of 0.63 eV, where 0.5 was allowed and predicting no change gives 1.03", "least_change_taken_as_resolved": "0.65 eV"}}, "failed": {"barrier for electrons": "an error in a change of 1.63 eV, against a bar of 0.50 and 1.60 for predicting no change"}}, "caveats": ["The learned potential treated Dy as Y. DFT has Dy with its 4f shell in the core, so the edges leave out any 4f levels.", "The hybrid's gaps of these glasses can miss those of real films by about 2 eV either way. Silica's is 9.9 eV against a measured 8.9 (Afanas'ev and Stesmans, 2000), and MgO's barriers on GaN are 2.3 eV for holes and 0.1 for electrons, against a measured 1.2 and 2.8 (Supardan and colleagues, 2019)."], "caution": "Some of these results are doubtful; see the notes after them.", "against_photoemission": "This very pair wasn't compared. In the check's Ta₂O₅ on GaN, the insulator's conduction edge over the channel's valence edge is 0.78 eV above one group's measured value, and the barrier for holes is 0.44 eV above one group's measured value. This design may miss by another amount.", "quench_ps": 13.8, "barriers_ev": {"electrons": 1.941, "holes": 0.74}, "r2scan_gap_at_one_k_point_ev": 2.163, "largest_force_left_ev_angstrom": 0.218, "structure_from_learned_potential": {"lattice_angstrom": [[9.567, 5.524, 0.0], [-9.567, 5.524, 0.0], [0.0, 0.0, 44.886]], "sites_fractional": [["Ga", 0.0073, 0.5042, 0.6241], ["Ga", 0.1697, 0.8361, 0.6235], ["Ga", 0.0058, 0.9999, 0.6225], ["Ga", 0.1692, 0.3322, 0.6287], ["Ga", 0.3384, 0.6674, 0.6242], ["Ga", 0.3373, 0.1684, 0.6259], ["Ga", 0.4984, 0.4953, 0.6236], ["Ga", 0.6682, 0.8347, 0.6242], ["Ga", 0.5027, 0.0021, 0.6256], ["Ga", 0.6689, 0.3341, 0.6264], ["Ga", 0.8306, 0.6643, 0.6256], ["Ga", 0.8359, 0.1671, 0.624], ["N", 0.1723, 0.6699, 0.61], ["N", 0.3357, 0.0017, 0.6106], ["N", 0.1712, 0.1691, 0.6113], ["N", 0.3316, 0.4979, 0.6111], ["N", 0.503, 0.836, 0.6108], ["N", 0.5033, 0.3312, 0.6098], ["N", 0.665, 0.667, 0.6106], ["N", 0.8364, 0.0001, 0.6102], ["N", 0.6706, 0.1688, 0.6111], ["N", 0.8374, 0.5001, 0.6116], ["N", 0.999, 0.8292, 0.6108], ["N", 0.0039, 0.3344, 0.6116], ["Ga", 0.1675, 0.667, 0.5669], ["Ga", 0.334, 0.0009, 0.5673], ["Ga", 0.1684, 0.1683, 0.5676], ["Ga", 0.3325, 0.4991, 0.5676], ["Ga", 0.5003, 0.834, 0.5672], ["Ga", 0.5005, 0.3325, 0.5671], ["Ga", 0.6664, 0.6667, 0.5672], ["Ga", 0.8334, 1.0, 0.5669], ["Ga", 0.6671, 0.1674, 0.5676], ["Ga", 0.8334, 0.4995, 0.5677], ["Ga", 0.9995, 0.832, 0.567], ["Ga", 0.0013, 0.3335, 0.5678], ["N", 0.0, 0.5, 0.553], ["N", 0.1667, 0.8333, 0.553], ["N", 0.0, 0.0, 0.553], ["N", 0.1667, 0.3333, 0.553], ["N", 0.3333, 0.6667, 0.553], ["N", 0.3333, 0.1667, 0.553], ["N", 0.5, 0.5, 0.553], ["N", 0.6667, 0.8333, 0.553], ["N", 0.5, 0.0, 0.553], ["N", 0.6667, 0.3333, 0.553], ["N", 0.8333, 0.6667, 0.553], ["N", 0.8333, 0.1667, 0.553], ["Ga", 0.0, 0.5, 0.5094], ["Ga", 0.1667, 0.8333, 0.5094], ["Ga", 0.0, 0.0, 0.5094], ["Ga", 0.1667, 0.3333, 0.5094], ["Ga", 0.3333, 0.6667, 0.5094], ["Ga", 0.3333, 0.1667, 0.5094], ["Ga", 0.5, 0.5, 0.5094], ["Ga", 0.6667, 0.8333, 0.5094], ["Ga", 0.5, 0.0, 0.5094], ["Ga", 0.6667, 0.3333, 0.5094], ["Ga", 0.8333, 0.6667, 0.5094], ["Ga", 0.8333, 0.1667, 0.5094], ["N", 0.1667, 0.6667, 0.4951], ["N", 0.3333, 1.0, 0.4951], ["N", 0.1667, 0.1667, 0.4951], ["N", 0.3333, 0.5, 0.4951], ["N", 0.5, 0.8333, 0.4951], ["N", 0.5, 0.3333, 0.4951], ["N", 0.6667, 0.6667, 0.4951], ["N", 0.8333, 1.0, 0.4951], ["N", 0.6667, 0.1667, 0.4951], ["N", 0.8333, 0.5, 0.4951], ["N", 0.0, 0.8333, 0.4951], ["N", 1.0, 0.3333, 0.4951], ["Ga", 0.1667, 0.6667, 0.4515], ["Ga", 0.3333, 1.0, 0.4515], ["Ga", 0.1667, 0.1667, 0.4515], ["Ga", 0.3333, 0.5, 0.4515], ["Ga", 0.5, 0.8333, 0.4515], ["Ga", 0.5, 0.3333, 0.4515], ["Ga", 0.6667, 0.6667, 0.4515], ["Ga", 0.8333, 1.0, 0.4515], ["Ga", 0.6667, 0.1667, 0.4515], ["Ga", 0.8333, 0.5, 0.4515], ["Ga", 0.0, 0.8333, 0.4515], ["Ga", 1.0, 0.3333, 0.4515], ["N", 0.0, 0.5, 0.4372], ["N", 0.1667, 0.8333, 0.4372], ["N", 0.0, 0.0, 0.4372], ["N", 0.1667, 0.3333, 0.4372], ["N", 0.3333, 0.6667, 0.4372], ["N", 0.3333, 0.1667, 0.4372], ["N", 0.5, 0.5, 0.4372], ["N", 0.6667, 0.8333, 0.4372], ["N", 0.5, 0.0, 0.4372], ["N", 0.6667, 0.3333, 0.4372], ["N", 0.8333, 0.6667, 0.4372], ["N", 0.8333, 0.1667, 0.4372], ["Ga", 0.0, 0.5, 0.3936], ["Ga", 0.1667, 0.8333, 0.3936], ["Ga", 0.0, 0.0, 0.3936], ["Ga", 0.1667, 0.3333, 0.3936], ["Ga", 0.3333, 0.6667, 0.3936], ["Ga", 0.3333, 0.1667, 0.3936], ["Ga", 0.5, 0.5, 0.3936], ["Ga", 0.6667, 0.8333, 0.3936], ["Ga", 0.5, 0.0, 0.3936], ["Ga", 0.6667, 0.3333, 0.3936], ["Ga", 0.8333, 0.6667, 0.3936], ["Ga", 0.8333, 0.1667, 0.3936], ["N", 0.1667, 0.6667, 0.3794], ["N", 0.3333, 1.0, 0.3794], ["N", 0.1667, 0.1667, 0.3794], ["N", 0.3333, 0.5, 0.3794], ["N", 0.5, 0.8333, 0.3794], ["N", 0.5, 0.3333, 0.3794], ["N", 0.6667, 0.6667, 0.3794], ["N", 0.8333, 1.0, 0.3794], ["N", 0.6667, 0.1667, 0.3794], ["N", 0.8333, 0.5, 0.3794], ["N", 0.0, 0.8333, 0.3794], ["N", 1.0, 0.3333, 0.3794], ["H", 0.3333, 1.0, 0.3567], ["H", 0.1667, 0.1667, 0.3567], ["H", 0.3333, 0.5, 0.3567], ["H", 0.5, 0.8333, 0.3567], ["H", 0.6667, 0.6667, 0.3567], ["H", 0.6667, 0.1667, 0.3567], ["H", 0.8333, 0.5, 0.3567], ["H", 0.0, 0.8333, 0.3567], ["H", 1.0, 0.3333, 0.3567], ["Ga", 0.9979, 0.4985, 0.0004], ["Ga", 0.1651, 0.8302, 0.0001], ["Ga", 0.9952, 0.9991, 0.9995], ["Ga", 0.1673, 0.3384, 0.0005], ["Ga", 0.3305, 0.665, 0.9997], ["Ga", 0.3309, 0.1673, 0.9988], ["Ga", 0.4993, 0.4988, 0.0042], ["Ga", 0.6668, 0.8354, 0.0074], ["Ga", 0.4968, 0.0024, 0.9996], ["Ga", 0.667, 0.3362, 0.0012], ["Ga", 0.8375, 0.6672, 0.9989], ["Ga", 0.8266, 0.1683, 0.9984], ["N", 0.1658, 0.6643, 0.0147], ["N", 0.3301, 0.9996, 0.014], ["N", 0.1634, 0.1675, 0.0135], ["N", 0.3331, 0.5025, 0.0158], ["N", 0.4977, 0.8344, 0.0139], ["N", 0.4984, 0.3313, 0.015], ["N", 0.6708, 0.6691, 0.0143], ["N", 0.8307, 0.0042, 0.0151], ["N", 0.6619, 0.1658, 0.0145], ["N", 0.8329, 0.502, 0.0152], ["N", 0.0005, 0.8347, 0.0138], ["N", 0.996, 0.3307, 0.0141], ["Ga", 0.1662, 0.6661, 0.0579], ["Ga", 0.3327, 0.0002, 0.0575], ["Ga", 0.1667, 0.167, 0.0572], ["Ga", 0.3323, 0.5002, 0.0586], ["Ga", 0.4979, 0.8335, 0.0584], ["Ga", 0.4996, 0.3316, 0.0583], ["Ga", 0.6683, 0.6661, 0.0588], ["Ga", 0.8352, 0.0028, 0.0586], ["Ga", 0.6665, 0.1664, 0.0577], ["Ga", 0.8336, 0.5003, 0.0581], ["Ga", 0.0004, 0.8335, 0.0574], ["Ga", 0.9993, 0.3329, 0.0575], ["N", 0.0, 0.5, 0.0721], ["N", 0.1667, 0.8333, 0.0721], ["N", 0.0, 0.0, 0.0721], ["N", 0.1667, 0.3333, 0.0721], ["N", 0.3333, 0.6667, 0.0721], ["N", 0.3333, 0.1667, 0.0721], ["N", 0.5, 0.5, 0.0721], ["N", 0.6667, 0.8333, 0.0721], ["N", 0.5, 0.0, 0.0721], ["N", 0.6667, 0.3333, 0.0721], ["N", 0.8333, 0.6667, 0.0721], ["N", 0.8333, 0.1667, 0.0721], ["Ga", 0.0, 0.5, 0.1157], ["Ga", 0.1667, 0.8333, 0.1157], ["Ga", 0.0, 0.0, 0.1157], ["Ga", 0.1667, 0.3333, 0.1157], ["Ga", 0.3333, 0.6667, 0.1157], ["Ga", 0.3333, 0.1667, 0.1157], ["Ga", 0.5, 0.5, 0.1157], ["Ga", 0.6667, 0.8333, 0.1157], ["Ga", 0.5, 0.0, 0.1157], ["Ga", 0.6667, 0.3333, 0.1157], ["Ga", 0.8333, 0.6667, 0.1157], ["Ga", 0.8333, 0.1667, 0.1157], ["N", 0.1667, 0.6667, 0.13], ["N", 0.3333, 1.0, 0.13], ["N", 0.1667, 0.1667, 0.13], ["N", 0.3333, 0.5, 0.13], ["N", 0.5, 0.8333, 0.13], ["N", 0.5, 0.3333, 0.13], ["N", 0.6667, 0.6667, 0.13], ["N", 0.8333, 1.0, 0.13], ["N", 0.6667, 0.1667, 0.13], ["N", 0.8333, 0.5, 0.13], ["N", 0.0, 0.8333, 0.13], ["N", 1.0, 0.3333, 0.13], ["Ga", 0.1667, 0.6667, 0.1736], ["Ga", 0.3333, 1.0, 0.1736], ["Ga", 0.1667, 0.1667, 0.1736], ["Ga", 0.3333, 0.5, 0.1736], ["Ga", 0.5, 0.8333, 0.1736], ["Ga", 0.5, 0.3333, 0.1736], ["Ga", 0.6667, 0.6667, 0.1736], ["Ga", 0.8333, 1.0, 0.1736], ["Ga", 0.6667, 0.1667, 0.1736], ["Ga", 0.8333, 0.5, 0.1736], ["Ga", 0.0, 0.8333, 0.1736], ["Ga", 1.0, 0.3333, 0.1736], ["N", 0.0, 0.5, 0.1878], ["N", 0.1667, 0.8333, 0.1878], ["N", 0.0, 0.0, 0.1878], ["N", 0.1667, 0.3333, 0.1878], ["N", 0.3333, 0.6667, 0.1878], ["N", 0.3333, 0.1667, 0.1878], ["N", 0.5, 0.5, 0.1878], ["N", 0.6667, 0.8333, 0.1878], ["N", 0.5, 0.0, 0.1878], ["N", 0.6667, 0.3333, 0.1878], ["N", 0.8333, 0.6667, 0.1878], ["N", 0.8333, 0.1667, 0.1878], ["Ga", 0.0, 0.5, 0.2314], ["Ga", 0.1667, 0.8333, 0.2314], ["Ga", 0.0, 0.0, 0.2314], ["Ga", 0.1667, 0.3333, 0.2314], ["Ga", 0.3333, 0.6667, 0.2314], ["Ga", 0.3333, 0.1667, 0.2314], ["Ga", 0.5, 0.5, 0.2314], ["Ga", 0.6667, 0.8333, 0.2314], ["Ga", 0.5, 0.0, 0.2314], ["Ga", 0.6667, 0.3333, 0.2314], ["Ga", 0.8333, 0.6667, 0.2314], ["Ga", 0.8333, 0.1667, 0.2314], ["N", 0.1667, 0.6667, 0.2457], ["N", 0.3333, 1.0, 0.2457], ["N", 0.1667, 0.1667, 0.2457], ["N", 0.3333, 0.5, 0.2457], ["N", 0.5, 0.8333, 0.2457], ["N", 0.5, 0.3333, 0.2457], ["N", 0.6667, 0.6667, 0.2457], ["N", 0.8333, 1.0, 0.2457], ["N", 0.6667, 0.1667, 0.2457], ["N", 0.8333, 0.5, 0.2457], ["N", 0.0, 0.8333, 0.2457], ["N", 1.0, 0.3333, 0.2457], ["H", 0.3333, 1.0, 0.2684], ["H", 0.1667, 0.1667, 0.2684], ["H", 0.3333, 0.5, 0.2684], ["H", 0.5, 0.8333, 0.2684], ["H", 0.6667, 0.6667, 0.2684], ["H", 0.6667, 0.1667, 0.2684], ["H", 0.8333, 0.5, 0.2684], ["H", 0.0, 0.8333, 0.2684], ["H", 1.0, 0.3333, 0.2684], ["O", 0.1024, 0.4921, 0.7807], ["O", 0.5128, 0.2076, 0.9145], ["O", 0.6213, 0.1284, 0.7236], ["O", 0.4882, 0.9999, 0.9577], ["O", 0.9743, 0.7106, 0.7658], ["O", 0.0745, 0.7671, 0.8231], ["O", 0.6869, 0.3413, 0.9606], ["O", 0.3463, 0.6831, 0.666], ["O", 0.1712, 0.8251, 0.6652], ["O", 0.3066, 0.1591, 0.8718], ["O", 0.712, 0.5306, 0.7847], ["Ta", 0.6069, 0.4985, 0.8245], ["O", 0.7585, 0.6806, 0.8447], ["O", 0.7942, 0.8579, 0.9003], ["O", 0.3456, 0.166, 0.6669], ["Ta", 0.7545, 0.205, 0.7548], ["Ta", 0.658, 0.1933, 0.9316], ["O", 0.4589, 0.3124, 0.8087], ["Ta", 0.3177, 0.1808, 0.9164], ["O", 0.3047, 0.04, 0.7782], ["O", 0.8545, 0.6607, 0.958], ["Dy", 0.3927, 0.7694, 0.8539], ["O", 0.8683, 0.3716, 0.7316], ["O", 0.9435, 0.127, 0.7175], ["Ta", 0.6411, 0.4944, 0.6895], ["Ta", 0.2057, 0.982, 0.8557], ["O", 0.9802, 0.4944, 0.9599], ["Ta", 0.5597, 0.7627, 0.7836], ["O", 0.2346, 0.5577, 0.8404], ["Dy", 0.9205, 0.6336, 0.8598], ["Ta", 0.4761, 0.1438, 0.6914], ["O", 0.1975, 0.4595, 0.7226], ["Dy", 0.7175, 0.2412, 0.8253], ["O", 0.2883, 0.2707, 0.7529], ["O", 0.6539, 0.3368, 0.6676], ["Ta", 0.3272, 0.8591, 0.9334], ["O", 0.3303, 0.1732, 0.9587], ["Ta", 0.8769, 0.9734, 0.7541], ["Ta", 0.8682, 0.5193, 0.9329], ["O", 0.5092, 0.3172, 0.7119], ["Ta", 0.3703, 0.5172, 0.9392], ["O", 0.947, 0.3378, 0.8337], ["O", 0.6266, 0.025, 0.9094], ["Dy", 0.0084, 0.1816, 0.9352], ["O", 0.607, 0.1233, 0.7833], ["O", 0.519, 0.4957, 0.8615], ["Ta", 0.1956, 0.696, 0.6853], ["Dy", 0.4344, 0.9638, 0.754], ["O", 0.0845, 0.6233, 0.721], ["O", 0.482, 0.4638, 0.6635], ["Ta", 0.2859, 0.2037, 0.7896], ["O", 0.3468, 0.669, 0.9584], ["O", 0.3924, 0.6364, 0.7613], ["O", 0.7024, 0.0663, 0.8486], ["O", 0.9507, 0.9844, 0.9605], ["O", 0.6822, 0.8642, 0.6663], ["O", 0.0394, 0.8574, 0.8759], ["Ta", 0.7384, 0.9962, 0.8824], ["O", 0.3356, 0.9288, 0.8493], ["O", 0.3461, 0.0208, 0.7173], ["O", 0.7662, 0.5456, 0.7233], ["O", 0.7818, 0.631, 0.665], ["O", 0.233, 0.7808, 0.7721], ["O", 0.8634, 0.1284, 0.7703], ["O", 0.9967, 0.9872, 0.6641], ["Ta", 0.217, 0.6058, 0.7484], ["O", 0.533, 0.5673, 0.7125], ["O", 0.8101, 0.3633, 0.7831], ["O", 0.7998, 0.8661, 0.7177], ["O", 0.0512, 0.5263, 0.6654], ["Dy", 0.9985, 0.3448, 0.6958], ["O", 0.505, 0.6283, 0.9113], ["O", 0.8524, 0.1572, 0.6658], ["O", 0.7653, 0.6018, 0.9019], ["Dy", 0.3244, 0.3532, 0.7041], ["Dy", 0.5343, 0.7561, 0.7047], ["O", 0.9119, 0.143, 0.8928], ["O", 0.8081, 0.167, 0.9576], ["O", 0.5076, 0.0235, 0.6659], ["O", 0.799, 0.3426, 0.9099], ["O", 0.7291, 0.433, 0.841], ["Ta", 0.6524, 0.6675, 0.8822], ["O", 0.1571, 0.0297, 0.8182], ["O", 0.1828, 0.2854, 0.8094], ["O", 0.28, 0.9698, 0.9116], ["Ta", 0.1235, 0.8615, 0.787], ["O", 0.6003, 0.8015, 0.8649], ["O", 0.3421, 0.7655, 0.7182], ["Ta", 0.838, 0.5258, 0.7586], ["O", 0.0399, 0.9781, 0.7654], ["O", 0.7646, 0.8456, 0.7832], ["Dy", 0.9713, 0.8517, 0.9234], ["O", 0.3332, 0.7554, 0.9023], ["O", 0.1624, 0.3239, 0.6695], ["Ta", 0.8619, 0.0013, 0.684], ["O", 0.1728, 0.8061, 0.9595], ["O", 0.4892, 0.843, 0.8073], ["O", 0.3157, 0.3535, 0.9146], ["O", 0.1803, 0.371, 0.9598], ["O", 0.0064, 0.6326, 0.9069], ["O", 0.1195, 0.0787, 0.917], ["Ta", 0.1181, 0.4119, 0.8166], ["O", 0.5993, 0.8835, 0.7475], ["O", 0.5323, 0.6062, 0.8064], ["O", 0.4931, 0.5047, 0.9637]]}, "structure_after_r2scan": {"lattice_angstrom": [[9.567, 5.524, 0.0], [-9.567, 5.524, 0.0], [0.0, 0.0, 44.886]], "sites_fractional": [["Ga", 0.0083, 0.509, 0.6243], ["Ga", 0.1706, 0.8397, 0.624], ["Ga", 0.0043, 0.0044, 0.6244], ["Ga", 0.169, 0.3353, 0.6284], ["Ga", 0.3382, 0.6703, 0.6243], ["Ga", 0.3376, 0.1719, 0.6263], ["Ga", 0.5001, 0.4987, 0.6238], ["Ga", 0.6685, 0.8389, 0.6246], ["Ga", 0.5025, 0.0061, 0.6246], ["Ga", 0.6692, 0.3376, 0.6261], ["Ga", 0.8314, 0.6676, 0.6255], ["Ga", 0.837, 0.173, 0.6243], ["N", 0.1731, 0.674, 0.6099], ["N", 0.3348, 0.005, 0.6104], ["N", 0.17, 0.1708, 0.6116], ["N", 0.3329, 0.5012, 0.6113], ["N", 0.5033, 0.8388, 0.6109], ["N", 0.5033, 0.3341, 0.6098], ["N", 0.6661, 0.6715, 0.6108], ["N", 0.8363, 0.0042, 0.6107], ["N", 0.6714, 0.1725, 0.6108], ["N", 0.8383, 0.5039, 0.6114], ["N", 0.0, 0.8349, 0.6116], ["N", 0.0051, 0.3393, 0.6115], ["Ga", 0.1676, 0.6676, 0.5669], ["Ga", 0.3337, 0.0013, 0.5673], ["Ga", 0.168, 0.1681, 0.568], ["Ga", 0.3325, 0.4994, 0.5677], ["Ga", 0.5005, 0.8342, 0.5673], ["Ga", 0.5003, 0.3327, 0.5672], ["Ga", 0.6664, 0.6672, 0.5674], ["Ga", 0.8336, 0.0005, 0.5672], ["Ga", 0.6674, 0.168, 0.5675], ["Ga", 0.8336, 0.4999, 0.5677], ["Ga", 0.9997, 0.8333, 0.5676], ["Ga", 0.0015, 0.3343, 0.5678], ["N", 0.0, 0.5, 0.553], ["N", 0.1667, 0.8333, 0.553], ["N", 0.0, 0.0, 0.553], ["N", 0.1667, 0.3333, 0.553], ["N", 0.3333, 0.6667, 0.553], ["N", 0.3333, 0.1667, 0.553], ["N", 0.5, 0.5, 0.553], ["N", 0.6667, 0.8333, 0.553], ["N", 0.5, 0.0, 0.553], ["N", 0.6667, 0.3333, 0.553], ["N", 0.8333, 0.6667, 0.553], ["N", 0.8333, 0.1667, 0.553], ["Ga", 0.0, 0.5, 0.5094], ["Ga", 0.1667, 0.8333, 0.5094], ["Ga", 0.0, 0.0, 0.5094], ["Ga", 0.1667, 0.3333, 0.5094], ["Ga", 0.3333, 0.6667, 0.5094], ["Ga", 0.3333, 0.1667, 0.5094], ["Ga", 0.5, 0.5, 0.5094], ["Ga", 0.6667, 0.8333, 0.5094], ["Ga", 0.5, 0.0, 0.5094], ["Ga", 0.6667, 0.3333, 0.5094], ["Ga", 0.8333, 0.6667, 0.5094], ["Ga", 0.8333, 0.1667, 0.5094], ["N", 0.1667, 0.6667, 0.4951], ["N", 0.3333, 1.0, 0.4951], ["N", 0.1667, 0.1667, 0.4951], ["N", 0.3333, 0.5, 0.4951], ["N", 0.5, 0.8333, 0.4951], ["N", 0.5, 0.3333, 0.4951], ["N", 0.6667, 0.6667, 0.4951], ["N", 0.8333, 1.0, 0.4951], ["N", 0.6667, 0.1667, 0.4951], ["N", 0.8333, 0.5, 0.4951], ["N", 0.0, 0.8333, 0.4951], ["N", 1.0, 0.3333, 0.4951], ["Ga", 0.1667, 0.6667, 0.4515], ["Ga", 0.3333, 1.0, 0.4515], ["Ga", 0.1667, 0.1667, 0.4515], ["Ga", 0.3333, 0.5, 0.4515], ["Ga", 0.5, 0.8333, 0.4515], ["Ga", 0.5, 0.3333, 0.4515], ["Ga", 0.6667, 0.6667, 0.4515], ["Ga", 0.8333, 1.0, 0.4515], ["Ga", 0.6667, 0.1667, 0.4515], ["Ga", 0.8333, 0.5, 0.4515], ["Ga", 0.0, 0.8333, 0.4515], ["Ga", 1.0, 0.3333, 0.4515], ["N", 0.0, 0.5, 0.4372], ["N", 0.1667, 0.8333, 0.4372], ["N", 0.0, 0.0, 0.4372], ["N", 0.1667, 0.3333, 0.4372], ["N", 0.3333, 0.6667, 0.4372], ["N", 0.3333, 0.1667, 0.4372], ["N", 0.5, 0.5, 0.4372], ["N", 0.6667, 0.8333, 0.4372], ["N", 0.5, 0.0, 0.4372], ["N", 0.6667, 0.3333, 0.4372], ["N", 0.8333, 0.6667, 0.4372], ["N", 0.8333, 0.1667, 0.4372], ["Ga", 0.0, 0.5, 0.3936], ["Ga", 0.1667, 0.8333, 0.3936], ["Ga", 0.0, 0.0, 0.3936], ["Ga", 0.1667, 0.3333, 0.3936], ["Ga", 0.3333, 0.6667, 0.3936], ["Ga", 0.3333, 0.1667, 0.3936], ["Ga", 0.5, 0.5, 0.3936], ["Ga", 0.6667, 0.8333, 0.3936], ["Ga", 0.5, 0.0, 0.3936], ["Ga", 0.6667, 0.3333, 0.3936], ["Ga", 0.8333, 0.6667, 0.3936], ["Ga", 0.8333, 0.1667, 0.3936], ["N", 0.1667, 0.6667, 0.3794], ["N", 0.3333, 1.0, 0.3794], ["N", 0.1667, 0.1667, 0.3794], ["N", 0.3333, 0.5, 0.3794], ["N", 0.5, 0.8333, 0.3794], ["N", 0.5, 0.3333, 0.3794], ["N", 0.6667, 0.6667, 0.3794], ["N", 0.8333, 1.0, 0.3794], ["N", 0.6667, 0.1667, 0.3794], ["N", 0.8333, 0.5, 0.3794], ["N", 0.0, 0.8333, 0.3794], ["N", 1.0, 0.3333, 0.3794], ["H", 0.3333, 1.0, 0.3567], ["H", 0.1667, 0.1667, 0.3567], ["H", 0.3333, 0.5, 0.3567], ["H", 0.5, 0.8333, 0.3567], ["H", 0.6667, 0.6667, 0.3567], ["H", 0.6667, 0.1667, 0.3567], ["H", 0.8333, 0.5, 0.3567], ["H", 0.0, 0.8333, 0.3567], ["H", 1.0, 0.3333, 0.3567], ["Ga", 0.9968, 0.4948, 0.0006], ["Ga", 0.165, 0.827, 0.9992], ["Ga", 0.9954, 0.9946, 0.9988], ["Ga", 0.1653, 0.3352, 0.0004], ["Ga", 0.3302, 0.6609, 0.9994], ["Ga", 0.3289, 0.1628, 0.9982], ["Ga", 0.4972, 0.4951, 0.0028], ["Ga", 0.6665, 0.8325, 0.0065], ["Ga", 0.4961, 0.9978, 0.999], ["Ga", 0.666, 0.3311, 0.0003], ["Ga", 0.836, 0.6624, 0.9987], ["Ga", 0.8266, 0.1643, 0.9976], ["N", 0.1656, 0.6617, 0.0143], ["N", 0.33, 0.9962, 0.0135], ["N", 0.1628, 0.1645, 0.0133], ["N", 0.3325, 0.4991, 0.0156], ["N", 0.4973, 0.8309, 0.0137], ["N", 0.4974, 0.328, 0.0142], ["N", 0.6688, 0.6651, 0.0138], ["N", 0.8313, 0.0007, 0.0145], ["N", 0.6615, 0.1616, 0.0141], ["N", 0.8308, 0.4973, 0.0151], ["N", 0.0001, 0.8303, 0.0135], ["N", 0.9943, 0.3269, 0.0142], ["Ga", 0.1662, 0.666, 0.0576], ["Ga", 0.3327, 0.9997, 0.0571], ["Ga", 0.1665, 0.1666, 0.057], ["Ga", 0.3323, 0.4999, 0.0584], ["Ga", 0.498, 0.8333, 0.0581], ["Ga", 0.4995, 0.3313, 0.0577], ["Ga", 0.6678, 0.6654, 0.0584], ["Ga", 0.8352, 0.0026, 0.0581], ["Ga", 0.6663, 0.166, 0.0574], ["Ga", 0.8331, 0.4997, 0.0579], ["Ga", 0.0005, 0.8331, 0.0571], ["Ga", 0.999, 0.3323, 0.0574], ["N", 0.0, 0.5, 0.0721], ["N", 0.1667, 0.8333, 0.0721], ["N", 0.0, 0.0, 0.0721], ["N", 0.1667, 0.3333, 0.0721], ["N", 0.3333, 0.6667, 0.0721], ["N", 0.3333, 0.1667, 0.0721], ["N", 0.5, 0.5, 0.0721], ["N", 0.6667, 0.8333, 0.0721], ["N", 0.5, 0.0, 0.0721], ["N", 0.6667, 0.3333, 0.0721], ["N", 0.8333, 0.6667, 0.0721], ["N", 0.8333, 0.1667, 0.0721], ["Ga", 0.0, 0.5, 0.1157], ["Ga", 0.1667, 0.8333, 0.1157], ["Ga", 0.0, 0.0, 0.1157], ["Ga", 0.1667, 0.3333, 0.1157], ["Ga", 0.3333, 0.6667, 0.1157], ["Ga", 0.3333, 0.1667, 0.1157], ["Ga", 0.5, 0.5, 0.1157], ["Ga", 0.6667, 0.8333, 0.1157], ["Ga", 0.5, 0.0, 0.1157], ["Ga", 0.6667, 0.3333, 0.1157], ["Ga", 0.8333, 0.6667, 0.1157], ["Ga", 0.8333, 0.1667, 0.1157], ["N", 0.1667, 0.6667, 0.13], ["N", 0.3333, 1.0, 0.13], ["N", 0.1667, 0.1667, 0.13], ["N", 0.3333, 0.5, 0.13], ["N", 0.5, 0.8333, 0.13], ["N", 0.5, 0.3333, 0.13], ["N", 0.6667, 0.6667, 0.13], ["N", 0.8333, 1.0, 0.13], ["N", 0.6667, 0.1667, 0.13], ["N", 0.8333, 0.5, 0.13], ["N", 0.0, 0.8333, 0.13], ["N", 1.0, 0.3333, 0.13], ["Ga", 0.1667, 0.6667, 0.1736], ["Ga", 0.3333, 1.0, 0.1736], ["Ga", 0.1667, 0.1667, 0.1736], ["Ga", 0.3333, 0.5, 0.1736], ["Ga", 0.5, 0.8333, 0.1736], ["Ga", 0.5, 0.3333, 0.1736], ["Ga", 0.6667, 0.6667, 0.1736], ["Ga", 0.8333, 1.0, 0.1736], ["Ga", 0.6667, 0.1667, 0.1736], ["Ga", 0.8333, 0.5, 0.1736], ["Ga", 0.0, 0.8333, 0.1736], ["Ga", 1.0, 0.3333, 0.1736], ["N", 0.0, 0.5, 0.1878], ["N", 0.1667, 0.8333, 0.1878], ["N", 0.0, 0.0, 0.1878], ["N", 0.1667, 0.3333, 0.1878], ["N", 0.3333, 0.6667, 0.1878], ["N", 0.3333, 0.1667, 0.1878], ["N", 0.5, 0.5, 0.1878], ["N", 0.6667, 0.8333, 0.1878], ["N", 0.5, 0.0, 0.1878], ["N", 0.6667, 0.3333, 0.1878], ["N", 0.8333, 0.6667, 0.1878], ["N", 0.8333, 0.1667, 0.1878], ["Ga", 0.0, 0.5, 0.2314], ["Ga", 0.1667, 0.8333, 0.2314], ["Ga", 0.0, 0.0, 0.2314], ["Ga", 0.1667, 0.3333, 0.2314], ["Ga", 0.3333, 0.6667, 0.2314], ["Ga", 0.3333, 0.1667, 0.2314], ["Ga", 0.5, 0.5, 0.2314], ["Ga", 0.6667, 0.8333, 0.2314], ["Ga", 0.5, 0.0, 0.2314], ["Ga", 0.6667, 0.3333, 0.2314], ["Ga", 0.8333, 0.6667, 0.2314], ["Ga", 0.8333, 0.1667, 0.2314], ["N", 0.1667, 0.6667, 0.2457], ["N", 0.3333, 1.0, 0.2457], ["N", 0.1667, 0.1667, 0.2457], ["N", 0.3333, 0.5, 0.2457], ["N", 0.5, 0.8333, 0.2457], ["N", 0.5, 0.3333, 0.2457], ["N", 0.6667, 0.6667, 0.2457], ["N", 0.8333, 1.0, 0.2457], ["N", 0.6667, 0.1667, 0.2457], ["N", 0.8333, 0.5, 0.2457], ["N", 0.0, 0.8333, 0.2457], ["N", 1.0, 0.3333, 0.2457], ["H", 0.3333, 1.0, 0.2684], ["H", 0.1667, 0.1667, 0.2684], ["H", 0.3333, 0.5, 0.2684], ["H", 0.5, 0.8333, 0.2684], ["H", 0.6667, 0.6667, 0.2684], ["H", 0.6667, 0.1667, 0.2684], ["H", 0.8333, 0.5, 0.2684], ["H", 0.0, 0.8333, 0.2684], ["H", 1.0, 0.3333, 0.2684], ["O", 0.1325, 0.4819, 0.7812], ["O", 0.5097, 0.1922, 0.9157], ["O", 0.6125, 0.1195, 0.7202], ["O", 0.4881, 0.986, 0.957], ["O", 0.9828, 0.7151, 0.7701], ["O", 0.0629, 0.6776, 0.8254], ["O", 0.684, 0.327, 0.9598], ["O", 0.345, 0.6869, 0.666], ["O", 0.1757, 0.8313, 0.6656], ["O", 0.3111, 0.1447, 0.8711], ["O", 0.7032, 0.5096, 0.7829], ["Ta", 0.5794, 0.4518, 0.8217], ["O", 0.7548, 0.6457, 0.8448], ["O", 0.7896, 0.8333, 0.8986], ["O", 0.3464, 0.1768, 0.6672], ["Ta", 0.7593, 0.2064, 0.7491], ["Ta", 0.6592, 0.1736, 0.9308], ["O", 0.4244, 0.289, 0.8055], ["Ta", 0.3194, 0.1663, 0.9153], ["O", 0.2774, 0.0108, 0.7788], ["O", 0.8484, 0.6478, 0.9581], ["Dy", 0.3865, 0.7425, 0.8548], ["O", 0.8468, 0.3753, 0.7264], ["O", 0.8863, 0.1441, 0.7226], ["Ta", 0.6523, 0.5017, 0.6901], ["Ta", 0.2004, 0.9548, 0.861], ["O", 0.9756, 0.4829, 0.9606], ["Ta", 0.5674, 0.7549, 0.7862], ["O", 0.2576, 0.5285, 0.8414], ["Dy", 0.9007, 0.5776, 0.8606], ["Ta", 0.4767, 0.1465, 0.6916], ["O", 0.2081, 0.4555, 0.7223], ["Dy", 0.7411, 0.2225, 0.8193], ["O", 0.2883, 0.2621, 0.7497], ["O", 0.6591, 0.3434, 0.667], ["Ta", 0.3264, 0.8417, 0.9332], ["O", 0.3169, 0.1547, 0.9581], ["Ta", 0.8612, 0.9886, 0.7591], ["Ta", 0.8568, 0.4993, 0.9338], ["O", 0.519, 0.3229, 0.7116], ["Ta", 0.3612, 0.5064, 0.9376], ["O", 0.9569, 0.3555, 0.8362], ["O", 0.6218, 0.0109, 0.9059], ["Dy", 0.0291, 0.1696, 0.9331], ["O", 0.6086, 0.1408, 0.7779], ["O", 0.5096, 0.4685, 0.8594], ["Ta", 0.2034, 0.7053, 0.6862], ["Dy", 0.4308, 0.9684, 0.7538], ["O", 0.0937, 0.6116, 0.7226], ["O", 0.4915, 0.473, 0.6636], ["Ta", 0.2455, 0.1696, 0.784], ["O", 0.3475, 0.665, 0.958], ["O", 0.4208, 0.644, 0.7572], ["O", 0.7273, 0.0507, 0.8456], ["O", 0.9572, 0.9769, 0.9593], ["O", 0.6806, 0.8748, 0.6674], ["O", 0.0294, 0.8122, 0.8765], ["Ta", 0.7396, 0.976, 0.881], ["O", 0.3107, 0.8898, 0.8453], ["O", 0.342, 0.0229, 0.7168], ["O", 0.7816, 0.5694, 0.7233], ["O", 0.7885, 0.6389, 0.6649], ["O", 0.2527, 0.764, 0.7753], ["O", 0.8488, 0.1369, 0.7786], ["O", 0.9877, 0.0043, 0.6661], ["Ta", 0.2343, 0.6011, 0.7489], ["O", 0.5427, 0.572, 0.7123], ["O", 0.8383, 0.3698, 0.7791], ["O", 0.8097, 0.8891, 0.7198], ["O", 0.0548, 0.5383, 0.6655], ["Dy", 0.0065, 0.3631, 0.6963], ["O", 0.4886, 0.5976, 0.9078], ["O", 0.8556, 0.1743, 0.6661], ["O", 0.75, 0.5713, 0.9027], ["Dy", 0.3332, 0.3574, 0.7017], ["Dy", 0.5458, 0.7619, 0.7096], ["O", 0.9109, 0.1194, 0.8937], ["O", 0.8031, 0.1525, 0.9568], ["O", 0.5021, 0.0295, 0.6643], ["O", 0.7938, 0.3258, 0.9091], ["O", 0.7017, 0.3859, 0.8369], ["Ta", 0.6496, 0.6412, 0.8794], ["O", 0.1244, 0.9584, 0.8228], ["O", 0.1562, 0.2495, 0.8097], ["O", 0.288, 0.9523, 0.908], ["Ta", 0.132, 0.8133, 0.7966], ["O", 0.5975, 0.7807, 0.8643], ["O", 0.3498, 0.772, 0.7192], ["Ta", 0.8422, 0.5285, 0.7583], ["O", 0.0429, 0.0409, 0.7671], ["O", 0.7712, 0.8448, 0.7871], ["Dy", 0.9599, 0.8264, 0.9225], ["O", 0.3248, 0.7311, 0.9026], ["O", 0.163, 0.3302, 0.6692], ["Ta", 0.849, 0.0133, 0.6858], ["O", 0.1728, 0.802, 0.9584], ["O", 0.4908, 0.8285, 0.8101], ["O", 0.2917, 0.3262, 0.9157], ["O", 0.1759, 0.3667, 0.9599], ["O", 0.9955, 0.6026, 0.9073], ["O", 0.1196, 0.0479, 0.9133], ["Ta", 0.1221, 0.3964, 0.8183], ["O", 0.6179, 0.8983, 0.7516], ["O", 0.5355, 0.5916, 0.8056], ["O", 0.4854, 0.497, 0.9623]]}, "definitions": "The barrier for holes is the channel's valence edge less the insulator's, and that for electrons is the insulator's conduction edge less the channel's. By our own rule, the glass's valence edge passes over one filled level for every 20 anions, which in oxides usually puts it 0.2 to 0.7 eV under the highest, and with nitrogen can put it further. Its conduction edge passes over up to as many empty levels that are spread over fewer than ten atoms.", "notes_on_the_results": {"known_limit": "Against 12 measured cases on GaN and SiC, ten of this method's conduction edges were within about 0.8 eV, as often high as low. MgO's was about 3 eV too low, and that of an oxide of Al and Ti 1.5 eV too high. So a change in the barrier for electrons between insulators was no better than predicting none. Where our DFT code holds a lanthanide's 4f shell in the core, it uses pslibrary's PAW files with an added f projector. That projector was set by agreement with VASP, so a repeat in VASP isn't wholly independent. "}, "run_times": ["r²SCAN and HSE06 on the channel's crystal in our DFT code (4 atoms): 11 s on 16 vCPUs (Intel Xeon).", "melt, quench and vibrations of the glass with PET-MAD, 6 runs (96 atoms): 2,187 to 2,338 s each on 4 vCPUs (AMD EPYC).", "r²SCAN relaxation of the glass in our DFT code, 6 runs (96 atoms): 128 to 1,449 s each on 16 vCPUs (AMD EPYC, Intel Xeon).", "levels of the glass in our DFT code, once with HSE06 and twice with dielectric-dependent PBE0, 6 runs (96 atoms): 197 to 603 s each on 16 vCPUs (AMD EPYC, Intel Xeon).", "melt and quench of the insulator on the channel with PET-MAD, 10 runs (273 atoms): 605 to 2,286 s each on 16 vCPUs (AMD EPYC, Intel Xeon).", "r²SCAN relaxation of the stack in our DFT code, 10 runs (363 atoms): 354 to 879 s each on 16 vCPUs (AMD EPYC, Intel Xeon)."]}